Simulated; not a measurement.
{"formula": "LaAuTeS", "space_group": "R-3m", "property": "Seebeck coefficient against doping and temperature", "of": {"carriers": "holes"}, "method": {"name": "Boltzmann equation at a constant relaxation time, on r²SCAN's bands with spin–orbit coupling and without rVV10", "program": "The DFT code and BoltzTraP2 26.3.1", "known_error": "In our tests on six undoped semimetals at 300 K, it had the wrong sign in four, and missed the measured coefficients by 9 to 177 μV/K. In later tests with the DFT code on ScAs and WSi₂, whose bands overlap by over 1 eV, it had the right signs, and missed their small coefficients by up to 7 μV/K. In our tests on 18 doped crystals with gaps under 1 eV in r²SCAN, it missed 76 measured coefficients by 24 μV/K in the median, and nine in ten by under 100."}, "notes": ["BoltzTraP2 interpolated the bands from 150 k-points that symmetry leaves distinct, and misses further points near the edges by about 1 meV.", "The undoped values hang on the gap, and the coefficient above all on the assumption that electrons and holes have the same relaxation time.", "Each mass is that of one parabolic band with as many holes and the same conductivity or Seebeck coefficient. Those are of the holes alone, and count the undoped crystal's own among them.", "While one sign of carrier conducts, the coefficient depends on how the relaxation time changes with energy, and not on its length. The second set of values has scattering in proportion to the density of states, which in doped crystals missed measurements by more, nearly always falling short, and sometimes had the wrong sign.", "Doping only moves the Fermi level in the static crystal's bands, which is crude at 10²¹ per cm³. Phonon drag and polarons are left out, and whether the crystal can be so doped or so heated isn't calculated."], "caution": "Some of these results are doubtful; see the notes after them.", "values": {"net_doping_per_cm3": [1e+18, 1e+19, 1e+20, 1e+21], "seebeck_coefficient_microvolt_per_K": {"300 K": [-23, 55, 59, 23], "600 K": [-39, -10, 103, 44], "900 K": [-31, -15, 102, 62]}, "seebeck_coefficient_with_scattering_by_density_of_states_microvolt_per_K": {"300 K": [-101, -81, 39, 13], "600 K": [-102, -102, 5, 22], "900 K": [-87, -89, -46, 29]}, "seebeck_coefficient_by_axis_microvolt_per_K": {"a": {"300 K": [-23, 56, 59, 23], "600 K": [-39, -10, 103, 43], "900 K": [-31, -15, 102, 61]}, "c": {"300 K": [-6, 17, 40, 29], "600 K": [-25, -7, 84, 63], "900 K": [-55, -37, 97, 97]}}, "conductivity_over_relaxation_time_1e18_per_ohm_m_s": {"300 K": [2.1, 2.2, 7.6, 59], "600 K": [4.8, 4.6, 7.9, 59], "900 K": [7.4, 7.2, 9.0, 57]}, "conductivity_over_relaxation_time_by_axis_1e18_per_ohm_m_s": {"a": {"300 K": [3.1, 3.2, 11, 87], "600 K": [7.0, 6.7, 12, 86], "900 K": [11, 11, 13, 84]}, "c": {"300 K": [0.22, 0.22, 0.36, 4.2], "600 K": [0.3, 0.29, 0.41, 4.3], "900 K": [0.45, 0.43, 0.5, 4.5]}}, "undoped_seebeck_coefficient_microvolt_per_K": {"300 K": -32, "600 K": -42, "900 K": -33}, "undoped_seebeck_coefficient_with_scattering_by_density_of_states_microvolt_per_K": {"300 K": -101, "600 K": -102, "900 K": -87}, "undoped_seebeck_coefficient_by_axis_microvolt_per_K": {"a": {"300 K": -33, "600 K": -42, "900 K": -32}, "c": {"300 K": -9, "600 K": -28, "900 K": -57}}, "undoped_conductivity_over_relaxation_time_1e18_per_ohm_m_s": {"300 K": 2.1, "600 K": 4.8, "900 K": 7.4}, "undoped_conductivity_over_relaxation_time_by_axis_1e18_per_ohm_m_s": {"a": {"300 K": 3.1, "600 K": 7.1, "900 K": 11}, "c": {"300 K": 0.22, "600 K": 0.3, "900 K": 0.45}}, "undoped_carriers_of_each_sign_per_cm3": {"300 K": 6.3e+18, "600 K": 1.6e+19, "900 K": 2.8e+19}, "fermi_level_below_the_valence_band_top_eV": {"300 K": [-0.02, 0.0, 0.1, 0.49], "600 K": [-0.05, -0.03, 0.08, 0.49], "900 K": [-0.07, -0.06, 0.06, 0.48]}, "conductivity_mass_in_electron_masses": {"300 K": [0.27, 0.28, 0.37, 0.47], "600 K": [0.34, 0.34, 0.39, 0.48], "900 K": [0.38, 0.38, 0.41, 0.49]}, "seebeck_mass_in_electron_masses": {"300 K": [0.66, 0.64, 0.45, 0.78], "600 K": [0.55, 0.55, 0.54, 0.73], "900 K": [0.57, 0.57, 0.59, 0.7]}, "highest_power_factor_over_relaxation_time_1e10_W_per_m_K2_s": {"300 K": 4.0, "600 K": 13, "900 K": 26}, "doping_at_that_power_factor_per_cm3": {"300 K": 4e+19, "600 K": 4e+20, "900 K": 5e+20}, "seebeck_coefficient_at_that_power_factor_microvolt_per_K": {"300 K": 100, "600 K": 73, "900 K": 89}, "with_a_coefficient_of_at_least_100_microvolt_per_K": {"highest_power_factor_over_relaxation_time_1e10_W_per_m_K2_s": {"600 K": 10, "900 K": 25}, "doping_at_that_power_factor_per_cm3": {"600 K": 1e+20, "900 K": 4e+20}, "seebeck_coefficient_at_that_power_factor_microvolt_per_K": {"600 K": 100, "900 K": 101}}, "gap_of_these_bands_eV": 0.0}, "structure": {"cell": {"a": 4.662, "c": 36.004}, "sites": [["La", "6c", 0, 0, 0.1138], ["Au", "6c", 0, 0, 0.28], ["Te", "6c", 0, 0, 0.3818], ["S", "6c", 0, 0, 0.1949]], "relaxed_in": "r²SCAN+rVV10", "starting_structure": "a calculated one from the Alexandria database"}, "ground_state": {"method": "r²SCAN+rVV10", "program": "dft", "energy_above_hull_meV_per_atom": 99, "magnetic_order": "none"}, "notes_on_the_results": {"notes": ["The undoped crystal's own electrons and holes change the coefficient by 10 μV/K or more up to 10¹⁹ per cm³ at 300 K, up to 10²⁰ at 600 K and up to 10²⁰ at 900 K, and the second set's often at heavier doping and lower temperature too. Those values, of which some even have their sign reversed, hang on the gap, and on giving electrons and holes the same relaxation time. r²SCAN can close a real gap.", "The bands have next to no gap or overlap, against an overlap of 0.11 eV without spin–orbit coupling. A narrow gap or an overlap can change much with the method, and these results with it. r²SCAN puts empty f bands too low and filled ones too high, so these results would be unreliable if the narrow f bands of La lay near a band edge, which this calculation doesn't tell.", "Within 0.3 eV of their top, the valence bands have maxima at Γ (one valley) and at Γ (one valley, 0.07 eV lower).", "If the real crystal has a gap, even HSE06 may leave it too narrow or closed, since the structure was relaxed without one, which can move the bonds that set it.", "The values without an axis are for grains of all orientations side by side. It can conduct under 5% as well along c as it does at best, so the coefficient there is of little use, and a few carriers of the other sign can set it.", "The highest power factor is sought among the dopings of 10¹⁷ to 10²¹ per cm³ that give the coefficient the carriers' own sign, and leave the Fermi level within 0.5 eV of the gap. At 600 and 900 K its coefficient is under 100 μV/K in size, so the carriers' own conduction of heat would leave a poor thermoelectric.", "The remaining notes are on the crystal's structure and ground state.", "The ground state's bands, in r²SCAN+rVV10, touch or overlap only slightly, and that functional can close a real gap."]}, "run_times": {"this_property": ["r²SCAN single point, 2 runs (8 atoms): 10 s (49 k-points) and 25 s (432 k-points) on 4 vCPUs (Intel Xeon).", "r²SCAN single point with band energies, 2 runs (8 atoms, 242 k-points): 18 s (bands at 111 k-points) and 41 s (bands at 438 k-points) on 16 vCPUs (Intel Xeon).", "r²SCAN single point with band energies, 2 runs (8 atoms, 242 k-points): 29 s (bands at 25 k-points) and 36 s (bands at 28 k-points) on 4 vCPUs (Intel Xeon).", "r²SCAN+SOC single point with band energies, 4 runs (8 atoms, 338 k-points): from 22 s (bands at 21 k-points) to 47 s (bands at 38 k-points) on 16 vCPUs (Intel Xeon), summing to 2.3 min.", "BoltzTraP2, band interpolation and Boltzmann transport (8 atoms, 6 bands, 150 irreducible k-points): 5 s on 4 vCPUs (AMD EPYC).", "BoltzTraP2, band interpolation and search for valleys (8 atoms, 6 bands, 150 irreducible k-points): 10 s on 4 vCPUs (AMD EPYC).", "Together these used 61 vCPU-minutes."]}}